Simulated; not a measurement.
{"formula": "Ti3Mn2Pt", "space_group": "P4/mmm", "property": "plasma frequency and Fermi velocity", "method": {"name": "r²SCAN", "program": "The DFT code and BoltzTraP2 26.3.1", "known_error": "In our tests on 28 metals, its plasma frequencies missed the measured ones by 13% in the median and were mostly too high, most of all in the magnets Fe and FeSn, at 1.7 and 2.6 times the measured."}, "notes": ["BoltzTraP2 interpolated the bands from 216 irreducible k-points. The sums over the Fermi surface are at 300 K, without spin–orbit coupling. The plasma frequency is Drude's, unscreened. All electrons are taken to have one mean free path λ, which isn't calculated. Correlations that make electrons heavier are left out."], "values": {"plasma_frequency_eV": 3.37, "rms_fermi_velocity_1e5_m_per_s": 5.03, "resistivity_times_mean_free_path_1e-16_ohm_m2": 24.4, "lowest_plasma_frequency_eV": 2.7, "highest_plasma_frequency_eV": 3.65, "resistivity_times_mean_free_path_along_best_axis_1e-16_ohm_m2": 22.3, "resistivity_times_mean_free_path_along_worst_axis_1e-16_ohm_m2": 30.2}, "structure": {"cell": {"a": 3.022, "c": 9.089}, "sites": [["Ti", "1a", 0, 0, 0], ["Ti", "2g", 0, 0, 0.3136], ["Mn", "2h", 0.5, 0.5, 0.1673], ["Pt", "1d", 0.5, 0.5, 0.5]], "relaxed_in": "r²SCAN", "starting_structure": "a calculated one from the Open Quantum Materials Database"}, "ground_state": {"method": "r²SCAN", "program": "dft", "energy_above_hull_meV_per_atom": 15, "magnetic_order": "none"}, "notes_on_the_results": {"notes": ["The plasma frequency is 3.65 eV in the ab plane and 2.70 along c, with a root mean square of 3.37. On their own k-mesh, these sums have 0.24 states per eV and atom at the Fermi level.", "The resistivity times λ is 22.3 × 10⁻¹⁶ Ω m² in the ab plane and 30.2 along c, with a harmonic mean of 24.4."]}, "run_times": {"this_property": ["r²SCAN single point with band energies, 3 runs (6 atoms, 486 k-points): from 13 s (bands at 98 k-points) to 23 s (bands at 320 k-points) on 4 vCPUs (AMD EPYC), summing to 51 s.", "BoltzTraP2, band interpolation and Boltzmann transport, 2 runs (6 atoms, 8 bands): 7 s (98 irreducible k-points) and 8 s (216 irreducible k-points) on 4 vCPUs (AMD EPYC).", "Together these used 4.4 vCPU-minutes."]}}